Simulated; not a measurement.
{"formula": "CoRu3", "space_group": "P6_3/mmc", "property": "electric field gradients and quadrupole couplings", "method": {"name": "r²SCAN", "program": "dft", "known_error": "In our tests on 74 crystals, none a known magnet or with a U, 83 quadrupole couplings lay typically 10% from the measured ones, but small ones can be far off, and in four salts with nearly degenerate d orbitals Fe's Mössbauer splittings were mostly 1.6 to 3 times too large."}, "notes": ["The gradients are for atoms at rest. Vzz is the tensor's principal value of largest size. A coupling is the size of eQVzz/h, for the isotope's tabulated quadrupole moment Q (Stone, IAEA, INDC(NDS)-0833, 2021).", "The remaining notes are on the crystal's structure and ground state.", "r²SCAN puts the magnetic metals Cr, Fe and Co too low in energy beside many of their compounds, so one that has been made can seem unstable, most of all where that element is among its competing phases.", "r²SCAN can give a metal moments that are too large, or that the real one lacks, and can choose the wrong order."], "caution": "Some of these results are doubtful; see the notes after them.", "structure": {"cell": {"a": 5.31, "c": 4.185}, "sites": [["Co", "2c", "1/3", "2/3", 0.25], ["Ru", "6h", 0.8295, 0.659, 0.25]], "relaxed_in": "r²SCAN", "starting_structure": "a calculated one from the Open Quantum Materials Database"}, "values": {"sites": {"Co": {"Vzz_1e21_V_per_m2": -1.02, "asymmetry": 0.21, "Vzz_axis": "along c", "isotope": "59Co", "quadrupole_coupling_size_MHz": 10.3, "highest_NQR_line_MHz": 2.2}, "Ru": {"Vzz_1e21_V_per_m2": -0.51, "asymmetry": 0.93, "isotope": "101Ru", "quadrupole_coupling_size_MHz": 5.72, "highest_NQR_line_MHz": 1.53}}}, "ground_state": {"method": "r²SCAN", "program": "dft", "energy_above_hull_meV_per_atom": 128, "magnetic_order": "antiferromagnetic"}, "notes_on_the_results": {"notes": ["By Löwdin's projections, Co's d orbitals hold 7.73 electrons, and dxy + dx²−y² − (dxz + dyz)/2 − dz² is 0.00, with z along the axis of Vzz. These counts move charge from anions to cations, so they compare only between sites with like neighbours, and to about 0.03 electron. A positive imbalance makes Vzz more positive, but uneven p orbitals, which aren't counted, often outweigh it.", "At Ru, a coarser mesh of k-points may change the gradient by up to a quarter, or by 0.04 × 10²¹ V/m² where it is small.", "The gradients are those of the magnetic state, whose order, uneven filling of the orbitals or slight distortion can give a site a gradient or an asymmetry that the structure's symmetry forbids. Where it makes a site's atoms differ, the largest is given. Vzz runs from −0.51 to −0.26 at Ru. An NQR line leaves out the hyperfine field of that order, which would split it.", "Where the asymmetry is near 1, Vzz's sign and axis say little."]}, "run_times": {"this_property": ["r²SCAN single point with electric field gradients, 2 runs (16 atoms, spin-polarised): 47 s (432 k-points) and 66 s (880 k-points) on 16 vCPUs (AMD EPYC).", "r²SCAN single point (16 atoms, 432 k-points, spin-polarised): 47 s on 16 vCPUs (AMD EPYC).", "Together these used 43 vCPU-minutes."]}}